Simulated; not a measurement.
{"formula": "Ba4SrCa3", "space_group": "Pmn2_1", "property": "orbital make-up of the electronic states", "method": {"name": "r²SCAN, with Löwdin's projections of the states", "program": "our DFT code", "known_error": "In our tests on 61 crystals, our DFT code and VASP agreed within 0.05 eV on a centre and 1 point on a share nine times in ten, but another choice of orbitals often changes a share by 10 to 60% of itself, and typically moves a centre by 0.1 eV, or by 0.3 for an early metal's d and 0.7 for a metal's p."}, "notes": ["Our DFT code projects the states on free atoms' orbitals, made orthogonal by Löwdin's method, and our own script averages over energy, so counts and shares are approximate.", "A shell's centre is the mean energy of the middle 80% of its filled states, over all its element's atoms, and its marks are the means around their 10% and 90% points. Its count includes its share of the bonds, so a formally empty shell has one too.", "Energies are from the Fermi level, and states are counted down to −17 eV. A shell may have gaps between its marks, so its centre is a mean and needn't be a level. Weight in a distant band can pull a mark far out, and the centre too.", "Densities of states are of both spins, and are converged to about 5%, except beside narrow peaks and in dips. Those at the Fermi level are averaged over about 0.1 eV, so beside a steep edge they take in its tail.", "The rest of the states lies in shells that aren't named, such as most elements' outer s, or in no orbital, as between the atoms. Most metals' empty p shells aren't projected on, so their neighbours' counts and shares take in part of that weight.", "The empty d shells of Ba, Sr and Ca are projected on for the shares, and not for the counts.", "The d shells of Ba, Sr and Ca are wide enough to take in part of the neighbours' states, so their weight at the Fermi level can be too high.", "These states are calculated without spin–orbit coupling, which would split Ba 5p."], "caution": "The crystal's structure or ground state is in some doubt; see the notes after the results.", "values": {"filled_shells": {"Ba 5p": {"electrons_per_atom": 6.0, "centre_eV": -14.55, "lower_mark_eV": -14.7, "upper_mark_eV": -14.4}}, "states_at_the_fermi_level_per_eV_per_atom": 0.4, "mean_states_per_eV_per_atom_in_ranges_from_the_fermi_level": {"−1.5 to 0 eV": 0.96, "−0.3 to 0 eV": 0.99, "0 to 0.3 eV": 0.79, "0 to 1.5 eV": 1.55}, "shares_at_the_fermi_level_percent": {"Ba 5d": 51, "Ca 3d": 20, "Sr 4d": 9, "the rest": 20}, "states_at_the_fermi_level_per_eV_per_atom_of_its_element": {"Ba 5d": 0.41, "Sr 4d": 0.3, "Ca 3d": 0.21}}, "structure": {"cell": {"a": 13.807, "b": 8.681, "c": 7.435}, "sites": [["Ba", "2a", 0, 0.1166, 0], ["Ba", "2a", 0, 0.6356, 0.0158], ["Ba", "4b", 0.2448, 0.6354, 0.6622], ["Sr", "2a", 0, 0.3675, 0.5113], ["Ca", "2a", 0, 0.8842, 0.4948], ["Ca", "4b", 0.2452, 0.1171, 0.6667]], "relaxed_in": "r²SCAN", "starting_structure": "a calculated one from the Alexandria database"}, "ground_state": {"method": "r²SCAN", "program": "our DFT code", "energy_above_hull_meV_per_atom": 0, "magnetic_order": "ferrimagnetic", "kind_of_order_is_decided_in_this_method": false}, "notes_on_the_results": {"notes": ["Within 1.5 eV of the Fermi level the density of states, per eV and atom and averaged over about 0.1 eV, is highest (2.22) at the upper end of that range. Within 1.5 eV of the Fermi level it is lowest (0.38) at +0.05 eV.", "The remaining notes are on the crystal's structure and ground state.", "The magnetic order is undecided, since a rougher run with opposed spins, which are slight within the atomic spheres, ended near or below parallel spins and wasn't followed up. DFT often gives a metal weak moments that the real one lacks, so this one's may not be real."]}, "run_times": {"this_property": ["Our DFT code, r²SCAN single point with density of states, 2 runs (16 atoms, 60 k-points, 360-point k-mesh for the density of states, spin-polarised): 14 to 17 min each on 16 vCPUs (AMD EPYC).", "Of these, the runs added for the analysis of the shells (methods run: r²SCAN) used 4.5 vCPU-hours.", "Of these, the runs added for the analysis of the Fermi level (methods run: r²SCAN) used 3.8 vCPU-hours.", "A calculation may also rest on runs that weren't added for it."]}}